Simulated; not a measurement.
{"formula": "CdFe2O4", "space_group": "Fd-3m", "property": "shifts of the vibrations at Γ with pressure", "method": {"name": "harmonic modes at Γ, from force constants by displacements in r²SCAN+U, in cells with 2% less and more volume, with the shape and atoms relaxed, in the same magnetic order", "program": "The DFT code, with our own scripts for the modes and their slopes", "known_error": "We haven't tested a magnet's slopes against measurement, but in 14 insulators without moments, half of 62 measured slopes, all under 10 cm⁻¹ per GPa, were met within 0.4."}, "notes": ["A Grüneisen parameter is −d ln ν/d ln V, and a slope is that times the frequency over the bulk modulus, both at zero pressure and 0 K.", "In our tests, two codes' Grüneisen parameters differed by up to 0.15 for lines above 170 cm⁻¹, and mostly by up to 0.4 for those from 90 to 150, and none under 90 was compared. For a line near 90 cm⁻¹ that pressure softens fast, they were −5.9 and −4.4.", "Polar modes are taken at their transverse frequencies.", "The magnetic order lowers the symmetry, and so splits some lines. Their means are given.", "The remaining notes are on the crystal's structure and ground state.", "In our tests on oxides, the gap in r²SCAN with a U missed measured ones by 0.5 eV on average, and was about as often too wide as too narrow.", "r²SCAN+U can choose the wrong magnetic order, or give one to a crystal that really has none."], "caution": "The crystal's structure or ground state is in some doubt; see the notes after the results.", "structure": {"origin_choice": 2, "cell": {"a": 8.733}, "sites": [["Cd", "8a", 0.125, 0.125, 0.125], ["Fe", "16d", 0.5, 0.5, 0.5], ["O", "32e", 0.2673, 0.2673, 0.2673]], "relaxed_in": "r²SCAN+U (U = 2.5 eV on Fe)", "starting_structure": "a calculated one from the Materials Project"}, "values": {"highest_mode_slope_cm-1_per_GPa": 5.2, "highest_mode_gruneisen_parameter": 1.33, "least_gruneisen_parameter_of_modes_from_50_cm-1": -0.3, "modes": [{"frequency_cm-1": 127, "symmetry": "T2g", "allowed_in": "Raman", "gruneisen_parameter": 0.9, "slope_cm-1_per_GPa": 0.7, "kinetic_energy_and_motion": "Cd 96%"}, {"frequency_cm-1": 130, "symmetry": "T2u", "allowed_in": "neither Raman nor infrared", "gruneisen_parameter": -0.3, "slope_cm-1_per_GPa": -0.2, "kinetic_energy_and_motion": "Fe 92%"}, {"frequency_cm-1": 131, "symmetry": "T1u", "allowed_in": "infrared", "gruneisen_parameter": 0.2, "slope_cm-1_per_GPa": 0.2, "kinetic_energy_and_motion": "Cd 48%, Fe 38%"}, {"frequency_cm-1": 206, "symmetry": "Eu", "allowed_in": "neither Raman nor infrared", "gruneisen_parameter": 1.56, "slope_cm-1_per_GPa": 1.9, "kinetic_energy_and_motion": "Fe 100%"}, {"frequency_cm-1": 283, "symmetry": "T1g", "allowed_in": "neither Raman nor infrared", "gruneisen_parameter": 1.9, "slope_cm-1_per_GPa": 3.2, "kinetic_energy_and_motion": "O 100%; stretches Fe–O"}, {"frequency_cm-1": 297, "symmetry": "T1u", "allowed_in": "infrared", "gruneisen_parameter": 2.35, "slope_cm-1_per_GPa": 4.1, "kinetic_energy_and_motion": "Fe 61%, O 31%; stretches Fe–O"}, {"frequency_cm-1": 316, "symmetry": "T2u", "allowed_in": "neither Raman nor infrared", "gruneisen_parameter": 2.2, "slope_cm-1_per_GPa": 4.1, "kinetic_energy_and_motion": "O 92%; stretches Fe–O"}, {"frequency_cm-1": 343, "symmetry": "Eg", "allowed_in": "Raman", "gruneisen_parameter": 1.49, "slope_cm-1_per_GPa": 3.0, "kinetic_energy_and_motion": "O 100%; stretches Fe–O"}, {"frequency_cm-1": 343, "symmetry": "T1u", "allowed_in": "infrared", "gruneisen_parameter": 1.19, "slope_cm-1_per_GPa": 2.4, "kinetic_energy_and_motion": "Fe 54%, O 43%; stretches Fe–O"}, {"frequency_cm-1": 399, "symmetry": "A2u", "allowed_in": "neither Raman nor infrared", "gruneisen_parameter": 0.98, "slope_cm-1_per_GPa": 2.3, "kinetic_energy_and_motion": "Fe 97%"}, {"frequency_cm-1": 438, "symmetry": "T2g", "allowed_in": "Raman", "gruneisen_parameter": 1.73, "slope_cm-1_per_GPa": 4.4, "kinetic_energy_and_motion": "O 97%"}, {"frequency_cm-1": 452, "symmetry": "Eu", "allowed_in": "neither Raman nor infrared", "gruneisen_parameter": 1.19, "slope_cm-1_per_GPa": 3.2, "kinetic_energy_and_motion": "O 100%; stretches Fe–O"}, {"frequency_cm-1": 523, "symmetry": "T1u", "allowed_in": "infrared", "gruneisen_parameter": 1.84, "slope_cm-1_per_GPa": 5.6, "kinetic_energy_and_motion": "O 90%; stretches Cd–O and Fe–O"}, {"frequency_cm-1": 561, "symmetry": "T2g", "allowed_in": "Raman", "gruneisen_parameter": 1.34, "slope_cm-1_per_GPa": 4.4, "kinetic_energy_and_motion": "O 99%"}, {"frequency_cm-1": 640, "symmetry": "A2u", "allowed_in": "neither Raman nor infrared", "gruneisen_parameter": 1.48, "slope_cm-1_per_GPa": 5.6, "kinetic_energy_and_motion": "O 97%; stretches Cd–O and Fe–O"}, {"frequency_cm-1": 664, "symmetry": "A1g", "allowed_in": "Raman", "gruneisen_parameter": 1.33, "slope_cm-1_per_GPa": 5.2, "kinetic_energy_and_motion": "O 100%; stretches Cd–O and Fe–O"}], "bulk_modulus_GPa": 170}, "ground_state": {"method": "r²SCAN+U", "program": "dft", "energy_above_hull_meV_per_atom": 15, "magnetic_order": "antiferromagnetic"}, "notes_on_the_results": {"notes": ["A separate calculation of its harmonic spectrum, by frozen waves, found no imaginary mode at its own wavevectors.", "The remaining notes are on the crystal's structure and ground state.", "In its magnetic order, a distortion strains the crystal by up to 0.5%, which is averaged out in the structure that is given."]}, "run_times": {"this_property": ["r²SCAN+U relaxation in a fixed cell, 5 runs (28 atoms, 108 k-points, spin-polarised): from 26 s (1 step) to 61 s (4 steps) on 16 vCPUs (AMD EPYC), summing to 3.3 min.", "r²SCAN+U finite-difference Γ-point phonons with their ground state, 3 runs (28 atoms, 75 k-points, spin-polarised): 9.8 to 23 min each on 16 vCPUs (Intel Xeon), summing to 43 min.", "Together these used 12 vCPU-hours."]}}